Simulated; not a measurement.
{"formula": "LiInP2O7", "space_group": "P2_1", "property": "refractive index and optical absorption", "method": {"name": "r²SCAN by independent particles, moved to HSE06's gap, without excitons, local fields, phonons or spin–orbit coupling", "program": "dft", "known_error": "In our tests on 54 crystals with direct gaps over 1.2 eV, it missed the refractive index measured below the gap by 3% on average, while Abbe numbers were about a quarter too high, and absorption near the edge was often only half the measured."}, "notes": ["The onsets share the error of HSE06's gap. In our tests on 19 crystals other than halides to which it gave over 6 eV, HSE06 missed the measured gap, mostly an edge of absorption, by 0.65 eV on average, and was usually too narrow.", "The remaining notes are on the crystal's structure and ground state.", "The gap in r²SCAN is typically 20 to 30% too narrow, by our tests."], "values": {"refractive_index_at_long_wavelengths": 1.59, "electronic_permittivity": 2.54, "refractive_index_at_589_nm": 1.61, "refractive_index_at_589_nm_by_polarisation": {"at 40° from c": 1.6, "at 20° from a": 1.61, "along b": 1.62}, "birefringence_at_long_wavelengths": 0.017, "birefringence_at_589_nm": 0.018, "abbe_number": 73, "onset_of_direct_absorption_at_1_per_μm_eV": 6.94, "onset_above_band_gap_eV": 0.73, "onset_of_direct_absorption_at_10_per_μm_eV": 7.62, "direct_absorption_at_589_nm_per_μm": 0, "efficiency_of_an_ideal_solar_cell_0.5_μm_thick_by_direct_absorption_percent": 0.0}, "structure": {"cell": {"a": 4.915, "b": 8.461, "c": 7.098, "beta": 109.65}, "sites": [["Li", "2a", 0.1883, 0, 0.1676], ["In", "2a", 0.2165, 0.3579, 0.2326], ["P", "2a", 0.2012, 0.0706, 0.5776], ["P", "2a", 0.4039, 0.6771, 0.0314], ["O", "2a", 0.0682, 0.5444, 0.3697], ["O", "2a", 0.1377, 0.1524, 0.3766], ["O", "2a", 0.2101, 0.8226, 0.9934], ["O", "2a", 0.2336, 0.5234, 0.0047], ["O", "2a", 0.3658, 0.9183, 0.5802], ["O", "2a", 0.3915, 0.1751, 0.0885], ["O", "2a", 0.4051, 0.1939, 0.7365]], "relaxed_in": "r²SCAN", "starting_structure": "a calculated one from the Materials Project"}, "ground_state": {"method": "r²SCAN", "program": "dft", "energy_above_hull_meV_per_atom": 0, "magnetic_order": "none"}, "notes_on_the_results": {"notes": ["Every transition is moved up by 1.20 eV, which makes the least direct gap 6.29 eV, as in HSE06. The band gap in HSE06 is 6.21 eV, and without phonons nothing is absorbed between the two.", "The transition across r²SCAN's least direct gap, at Γ, is forbidden or nearly so: its Kane energy 2|p|²/m is under 0.01 eV. The first transition at that point whose mean Kane energy is 1 eV or more lies 1.30 eV higher.", "Direct absorption that is under 1 per μm, but can still matter in a thick piece, begins at the least direct gap of 6.29 eV.", "Some polarisation reaches 1 per μm at 6.68 eV, and at 7.30 eV all of them do, a spread of 0.61 eV. The first polarisation lies at 29° from a and the last at 47° from c, 88° apart.", "Up to 13 eV, the mean ε₂, smoothed, has peaks of 1.1 at 8.5 eV and 3.2 at 11.9 eV."]}, "run_times": {"this_property": ["HSE06 single point with band energies (22 atoms, 24 k-points, bands at 5 k-points): 41 s on 16 vCPUs (AMD EPYC).", "r²SCAN single point with independent-particle optics, 2 runs (22 atoms, 60 k-points): 46 s (1 k-point for the optics, 40 empty bands) and 8.9 min (62 empty bands) on 4 vCPUs (AMD EPYC).", "Together these used 50 vCPU-minutes."]}}